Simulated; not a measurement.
{"formula": "Sc2Sn5", "space_group": "Pmmn", "property": "optical response and colour of a metal", "method": {"name": "r²SCAN", "program": "dft", "known_error": "In our tests on 21 metals, its reflectance near 633 nm missed the measured one by 4 percentage points in the median, but by 19 to 28 in copper, TiN and AuAl₂, and in an earlier test by 38 in VN."}, "notes": ["The spectrum is that of independent particles, without local fields or spin–orbit coupling. The free electrons' damping isn't calculated, but taken as 0.1 eV. The transitions between bands are smeared by 0.1 eV, and their lifetimes, which would smooth peaks and dips, are left out.", "A reflectance is a flat surface's at normal incidence, and the colour is that of its mirror reflection in daylight. They and ε are means over polarisations. The film is free-standing and has that mean ε, and the sunlight is AM1.5G. The sphere is far smaller than the wavelength, and a value for a range is a mean over photon energy.", "The lowest plasmon is taken as the first energy at which ε₁ rises through zero with an ε₂ under 2, or under 5 if that zero is sharp. The strongest peak of energy loss can lie far higher. Over 8 eV ε₁ often grazes zero, so the plasmon can be many eV wide, and another zero could have counted. Its energy hasn't been tested against measurement.", "The remaining notes are on the crystal's structure and ground state.", "r²SCAN puts grey tin, the reference for Sn, about 0.1 eV per atom too far below white tin, the metal (against the real difference in Mehl et al., arXiv:2010.07168). So a metal's formation energy can be about 0.1 eV too high for each Sn atom, as our fit to measured intermetallics also finds, with a wide scatter. That changes its energy above the hull only where elemental Sn is a competing phase."], "structure": {"origin_choice": 2, "cell": {"a": 4.273, "b": 4.274, "c": 18.534}, "sites": [["Sc", "2a", 0.25, 0.25, 0.1279], ["Sc", "2b", 0.25, 0.75, 0.2988], ["Sn", "2a", 0.25, 0.25, 0.4211], ["Sn", "2a", 0.25, 0.25, 0.5794], ["Sn", "2a", 0.25, 0.25, 0.8447], ["Sn", "2b", 0.25, 0.75, 0.7356], ["Sn", "2b", 0.25, 0.75, 0.9994]], "relaxed_in": "r²SCAN", "starting_structure": "a calculated one from the Open Quantum Materials Database"}, "values": {"unscreened_plasma_energy_of_free_electrons_eV": 4.41, "least_unscreened_plasma_energy_over_polarisations_eV": 2.74, "polarisation_of_plasmon_and_onset": "along b", "lowest_plasmon_eV": 14.26, "interband_onset_eV": null, "reflectance_percent": {"450 nm": 60, "550 nm": 62, "633 nm": 65, "650 nm": 65}, "permittivity_at_633_nm": {"ε1": -9.7, "ε2": 27}, "interband_ε2": {"0.5 eV": 93, "0.75 eV": 67, "1 eV": 53, "1.25 eV": 42, "1.5 eV": 34, "2 eV": 25, "3 eV": 17, "5 eV": 8.2}, "plasmonic_quality_−ε1/ε2_at_633_nm": 0.36, "colour_CIELAB": {"L*": 83, "a*": 3, "b*": 2, "C*": 3}, "sunlight_absorbed_by_an_opaque_piece_percent": 33, "daylight_through_a_10_nm_film_percent": 19, "width_of_hyperbolic_range_eV": 0.0, "absorption_of_a_small_sphere_in_water_um2_per_um3": {"400 to 700 nm": 13, "700 to 1350 nm": 3.6}, "mean_interband_ε2_from_800_to_2500_nm": 54}, "ground_state": {"method": "r²SCAN", "program": "dft", "energy_above_hull_meV_per_atom": 14, "magnetic_order": "none"}, "notes_on_the_results": {"notes": ["The free electrons' plasma energy is 4.41 eV (4.9 along a, 5.2 along b and 2.7 along c). The plasmon is given for light polarised along b, where the crystal conducts best. With the transitions between bands, the lowest plasmon lies at 14.26 eV, where that polarisation's ε₁ rises through zero and ε₂, with the free electrons' part, is 0.14.", "For light polarised along b, the ε₂ of the transitions between bands is already over 1 at 0.3 eV, the lowest energy that is looked at, so no onset is given. A clear window, in which it stays under 1 just above the plasmon, is looked for only where the plasmon lies under 5 eV.", "At 633 nm, depending on the polarisation, it reflects 65% along a, 61% along b and 69% along c, a contrast of 8 points.", "The absorption of a small sphere of it in water has no strong, clear peak between 0.5 and 5 eV, but rises to 60 μm² per μm³ by 5 eV. The sphere's plasmon needs ε₁ near −3.5 and a small ε₂.", "From 0.87 eV to 1.27 eV, ε₁ is negative for one polarisation and positive for another. But to count as hyperbolic it has to be larger in size than ε₂ in both, and no such range is 0.05 eV wide. Within that stretch it comes nearest at 1.12 eV, where ε is −21 + 42i along a, −28 + 46i along b and 5.1 + 51i along c."]}, "run_times": {"this_property": ["r²SCAN single point with independent-particle optics (14 atoms, 180 k-points, 90-point k-mesh for the optics, 208 bands, k·p interpolation between the k-points): 2.4 min on 4 vCPUs (Intel Xeon 6975P-C)."]}}